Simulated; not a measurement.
{"formula": "CaSb2O6", "space_group": "P-31m", "property": "Seebeck coefficient against doping and temperature", "of": {"carriers": "electrons"}, "method": {"name": "Boltzmann equation at a constant relaxation time, on r²SCAN's bands with spin–orbit coupling", "program": "The DFT code and BoltzTraP2 26.3.1"}, "notes": ["BoltzTraP2 interpolated the bands from 75 k-points that symmetry leaves distinct, and misses further points near the edges by about 4 meV.", "Each mass is that of one parabolic band with as many electrons and the same conductivity or Seebeck coefficient.", "The values without an axis are for grains of all orientations side by side.", "While one sign of carrier conducts, the coefficient depends on how the relaxation time changes with energy, and not on its length. The second set of values has scattering in proportion to the density of states, which in doped crystals missed measurements by more, nearly always falling short, and sometimes had the wrong sign.", "The highest power factor is sought among the dopings of 10¹⁷ to 10²¹ per cm³ that give the coefficient the carriers' own sign, and leave the Fermi level within 0.5 eV of the gap.", "Doping only moves the Fermi level in the static crystal's bands, which is crude at 10²¹ per cm³. Phonon drag and polarons are left out, and whether the crystal can be so doped or so heated isn't calculated.", "The remaining notes are on the crystal's structure and ground state.", "The gap in r²SCAN is typically 20 to 30% too narrow, by our tests."], "caution": "Some of these results are doubtful; see the notes after them.", "structure": {"cell": {"a": 5.257, "c": 5.032}, "sites": [["Ca", "1a", 0, 0, 0], ["Sb", "2d", "1/3", "2/3", 0.5], ["O", "6k", 0.3682, 0, 0.2832]], "relaxed_in": "r²SCAN", "starting_structure": "a measured one from the Crystallography Open Database"}, "values": {"net_doping_per_cm3": [1e+18, 1e+19, 1e+20, 1e+21], "seebeck_coefficient_microvolt_per_K": {"300 K": [-382, -194, -59, null], "600 K": [-473, -278, -110, null], "900 K": [-527, -331, -151, null]}, "seebeck_coefficient_with_scattering_by_density_of_states_microvolt_per_K": {"300 K": [-332, -151, -35, null], "600 K": [-422, -229, -72, null], "900 K": [-474, -278, -104, null]}, "seebeck_coefficient_by_axis_microvolt_per_K": {"a": {"300 K": [-382, -194, -60, null], "600 K": [-474, -279, -111, null], "900 K": [-528, -332, -152, null]}, "c": {"300 K": [-381, -193, -58, null], "600 K": [-471, -276, -108, null], "900 K": [-524, -328, -147, null]}}, "conductivity_over_relaxation_time_1e18_per_ohm_m_s": {"300 K": [0.066, 0.66, 6.1, null], "600 K": [0.064, 0.63, 6.0, null], "900 K": [0.061, 0.61, 5.8, null]}, "conductivity_over_relaxation_time_by_axis_1e18_per_ohm_m_s": {"a": {"300 K": [0.074, 0.74, 6.9, null], "600 K": [0.072, 0.71, 6.8, null], "900 K": [0.069, 0.69, 6.6, null]}, "c": {"300 K": [0.051, 0.5, 4.6, null], "600 K": [0.048, 0.48, 4.5, null], "900 K": [0.046, 0.45, 4.3, null]}}, "fermi_level_above_the_conduction_band_bottom_eV": {"300 K": [-0.05, 0.02, 0.17, null], "600 K": [-0.15, -0.03, 0.16, null], "900 K": [-0.28, -0.1, 0.14, null]}, "conductivity_mass_in_electron_masses": {"300 K": [0.42, 0.43, 0.46, null], "600 K": [0.44, 0.44, 0.47, null], "900 K": [0.46, 0.46, 0.49, null]}, "seebeck_mass_in_electron_masses": {"300 K": [0.42, 0.42, 0.43, null], "600 K": [0.43, 0.43, 0.44, null], "900 K": [0.43, 0.43, 0.44, null]}, "highest_power_factor_over_relaxation_time_1e10_W_per_m_K2_s": {"300 K": 2.7, "600 K": 7.4, "900 K": 13}, "doping_at_that_power_factor_per_cm3": {"300 K": 2e+19, "600 K": 7e+19, "900 K": 1e+20}, "seebeck_coefficient_at_that_power_factor_microvolt_per_K": {"300 K": -131, "600 K": -136, "900 K": -138}, "gap_of_these_bands_eV": 3.67}, "ground_state": {"method": "r²SCAN", "program": "dft", "energy_above_hull_meV_per_atom": 0, "magnetic_order": "none"}, "notes_on_the_results": {"notes": ["The bands have a gap of 3.67 eV, against a gap of 3.66 eV without spin–orbit coupling.", "Within 0.3 eV of their bottom, the conduction bands have minima at Γ (one valley).", "A null Seebeck coefficient at one doping is where the Fermi level would lie over 0.5 eV beyond the gap, which wasn't calculated."], "on_the_method": {"known_error": "In our only tests with gaps over 1 eV in r²SCAN, on three oxides and TiCoSb, whose gaps reach 2.2 eV, it fell short of all 14 measured coefficients, typically by a third."}}, "run_times": {"this_property": ["r²SCAN+SOC single point with band energies, 2 runs (9 atoms, 96 k-points): 10 s (bands at 52 k-points) and 12 s (bands at 57 k-points) on 16 vCPUs (AMD EPYC).", "r²SCAN+SOC single point with band energies (9 atoms, 96 k-points, bands at 6 k-points): 12 s on 4 vCPUs (AMD EPYC).", "BoltzTraP2, band interpolation and Boltzmann transport (9 atoms, 9 bands, 75 irreducible k-points): 9 s on 4 vCPUs (Intel Xeon).", "BoltzTraP2, band interpolation and search for valleys (9 atoms, 9 bands, 75 irreducible k-points): 3 s on 4 vCPUs (Intel Xeon).", "Together these used 7.5 vCPU-minutes."]}}